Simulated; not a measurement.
{"fragment": "Al(C2H5)", "formula": "AlC2H5", "face": "RhAl(110)", "about": "Part of a network of reactions for the thermal atomic layer deposition of RhAl on itself. The slab was cut from the crystal at rev-vdW-DF2's lattice (a = 2.990 Å), and is 6.4 Å thick, with its lowest 50% of atoms held and Al and Rh outermost. In rev-vdW-DF2 it had the lowest surface energy of 8 endings of 5 low-index faces that aren't polar, each in its smallest cell, at chemical potentials midway between those of the film's equilibria with its two neighbouring solids. In rev-vdW-DF2's tests of this slab with Cl, CO and an adatom, a finer k-mesh than the energies' moved an energy of adsorption by up to 0.04 eV (2.3%), a wider cell (where the site was the same) by 0.009 eV (0.5%), and more held layers by 0.06 eV (3.7%), where the percentages are of those energies' mean size.", "method": "Plane-wave PAW DFT. rev-vdW-DF2 made the structures and vibrations, from starts that learned potentials proposed, and r²SCAN+rVV10, optB88-vdW and RPBE are single points on those structures. optB88-vdW is close kin to rev-vdW-DF2, so their agreement shows little, and RPBE has no dispersion, so it binds large fragments too weakly. A star marks what is adsorbed. Each fragment is alone in its cell on a clean face, where a film that grows is crowded and rough. Energies are electronic, with no zero-point energy unless they say so. The slab is Al32Rh32, with its lowest 32 atoms held, in a cell of 1.01 nm² by 25 Å, with a dipole correction. Its k-mesh is 2×2 shifted for structures and 3×3 for energies, which are extrapolated from a Gaussian smearing of 0.2 eV. Each energy had a search for lower electronic states. rev-vdW-DF2's also tested for a magnet, and the other methods have spin only where it found one. Free molecules and solids were relaxed in rev-vdW-DF2 too, in cells and meshes of their own, and each method has one cutoff for them and the slab. Atoms count as bonded within 1.22 times the sum of their covalent radii plus 0.1 Å, and hollows of different stacking aren't told apart. Wavenumbers are with the slab held still, so by the reduced mass the stretch of a bond to one of its atoms is too low, by up to about half where that atom is much the lighter.", "search": "The learned potential PET-MAD relaxed 112 starts, which were made by docking it at random sites. It then tried 64 changes to the lowest. Another learned potential relaxed 144 more starts. DFT relaxed 5 of the proposed structures.", "known_errors": ["Against 9 binding energies of H, O and small molecules on Ru, Rh and Ir, derived from measurements, the mean absolute error was 0.33 eV (29% of the mean size) in rev-vdW-DF2, 0.49 (43%) in r²SCAN+rVV10, 0.33 (29%) in optB88-vdW and 0.29 (25%) in RPBE. In rev-vdW-DF2, all of them were too strong. RPBE's error is mostly that of NH₃ and two alkanes, which it binds too weakly or not at all. In rev-vdW-DF2, 7 differences between them of over 0.2 eV (0.61 on average) were 25% off, and 100% had the right sign. So rev-vdW-DF2 missed our pass mark (0.2 eV and 25%, with differences under 50% off and 85% right in sign). Trends between faces are barely tested. No measured case had a halogen, a precursor or a large ligand, or was on Mo or a compound.", "In all 26 whole reactions that were checked against tabulated enthalpies (of metal halides, carbonyls and RuO₄), all four methods put the way from the gaseous precursor to the film too far uphill, by a mean 1.6 to 1.9 eV a molecule (47% to 57% of the mean size). Their spread doesn't show this error, and how it's shared among the steps is unknown.", "A random 75 early fragments were searched again, about three times as hard and from another seed. In rev-vdW-DF2 that found a state over 0.1 eV lower (3% of a mean formation energy) in 6 of them, by at most 0.8 eV. The larger ones among them had had about 50 to 65 starts on PET-MAD, where later ones have 112."], "first_starts_that_became_something_else_on_PET-MAD": {"Al* + C2H5*": 4}, "formation_energy_eV": {"reaction": "Al(solid) + 2 CH4(g) → Al(C2H5)* + 1.5 H2(g)", "rev-vdW-DF2": -0.21, "r²SCAN+rVV10": -0.17, "optB88-vdW": -0.31, "RPBE": 0.3, "range": "0.61 eV, 246% of their mean size (0.14 eV without RPBE)", "signs": "differ, but only by RPBE's"}, "in_rev-vdW-DF2": {"bonded": "Al to 2 Al and 2 Rh", "bonds_to_the_slab_Å": {"Al1–Rh(s)": [2.45, 2.46], "Al1–Al(s)": [2.9, 2.91]}, "own_bonds_Å": {"Al1–C2": 1.97, "C2–H3": 1.1, "C2–H4": 1.1, "C2–C5": 1.54, "C5–H6": 1.1, "C5–H7": 1.1, "C5–H8": 1.1}, "bader_charge_e": 1.07, "bader_charges_e": {"Al1": 1.76, "C2": -0.69, "H3": -0.0, "H4": -0.0, "C5": 0.03, "H6": -0.01, "H7": -0.01, "H8": -0.01}, "work_function_eV": {"clean": 5.05, "with_it": 4.7}, "d_band_centre_of_the_bonded_atoms_when_clean_eV": -1.61, "largest_move_of_a_slab_atom_Å": 0.1, "wavenumbers_cm-1": "30i 47 68 125 144 206 220 282 573 611 892 926 973 1161 1207 1368 1389 1445 1454 2915 2925 2953 2984 2992", "structure_Å": "Al1 0.00 0.00 1.85; C2 -0.02 -0.17 3.81; H3 0.94 0.23 4.20; H4 -0.80 0.51 4.20; C5 -0.26 -1.61 4.29; H6 -0.29 -1.67 5.39; H7 0.54 -2.29 3.95; H8 -1.21 -2.01 3.91; Al(s) 1.77 -1.25 -0.07; Al(s) -1.79 1.27 -0.06; Rh(s) 0.84 1.21 -0.11; Rh(s) -0.86 -1.19 -0.12"}, "run_times": ["a search for a fragment's poses with the learned potential PET-MAD (72 atoms): 306 s on 16 vCPUs (AMD EPYC).", "relaxations with a learned potential, and not DFT (72 atoms): 17 s on one shared H100.", "rev-vdW-DF2 relaxation of a slab, 6 runs (64 to 72 atoms): 21 to 177 s each on 16 vCPUs (AMD EPYC, Intel Xeon).", "rev-vdW-DF2 single point on a slab, with a search for lower electronic states, 3 runs (64 to 72 atoms): 12 to 614 s each on 16 vCPUs (AMD EPYC, Intel Xeon).", "r²SCAN+rVV10 single point on a slab, with a search for lower electronic states, 2 runs (64 to 72 atoms): 72 to 171 s each on 16 vCPUs (AMD EPYC, Intel Xeon).", "optB88-vdW single point on a slab, with a search for lower electronic states, 2 runs (64 to 72 atoms): 21 to 99 s each on 16 vCPUs (AMD EPYC).", "RPBE single point on a slab, with a search for lower electronic states, 2 runs (64 to 72 atoms): 18 to 62 s each on 16 vCPUs (AMD EPYC, Intel Xeon).", "rev-vdW-DF2 force constants of an adsorbate by finite differences in the DFT code, 2 runs (72 atoms): 376 to 585 s each on 16 vCPUs (Intel Xeon)."]}